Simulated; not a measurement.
{"formula": "Mg3Ag3Ga8", "space_group": "Immm", "property": "orbital make-up of the electronic states", "method": {"name": "r²SCAN, with Löwdin's projections of the states", "program": "our DFT code", "known_error": "In our tests on 61 crystals, our DFT code and VASP agreed within 0.05 eV on a centre and 1 point on a share nine times in ten, but another choice of orbitals often changes a share by 10 to 60% of itself, and typically moves a centre by 0.1 eV, or by 0.3 for an early metal's d and 0.7 for a metal's p."}, "notes": ["Our DFT code projects the states on free atoms' orbitals, made orthogonal by Löwdin's method, and our own script averages over energy, so counts and shares are approximate.", "A shell's centre is the mean energy of the middle 80% of its filled states, over all its element's atoms, and its marks are the means around their 10% and 90% points. Its count includes its share of the bonds, so a formally empty shell has one too.", "Energies are from the Fermi level, and states are counted down to −12 eV, or −17 for Ga 4s and Ga 4p. A shell may have gaps between its marks, so its centre is a mean and needn't be a level. Weight in a distant band can pull a mark far out, and the centre too.", "Densities of states are of both spins, and are converged to about 5%, except beside narrow peaks and in dips. Those at the Fermi level are averaged over about 0.1 eV, so beside a steep edge they take in its tail.", "The rest of the states lies in shells that aren't named, such as most elements' outer s, or in no orbital, as between the atoms. Most metals' empty p shells aren't projected on, so their neighbours' counts and shares take in part of that weight."], "structure": {"cell": {"a": 4.108, "b": 10.065, "c": 12.198}, "sites": [["Mg", "2a", 0, 0, 0], ["Mg", "4i", 0, 0, 0.3096], ["Ag", "2d", 0.5, 0, 0.5], ["Ag", "4h", 0, 0.1914, 0.5], ["Ga", "8l", 0, 0.2802, 0.1442], ["Ga", "8l", 0, 0.377, 0.3422]], "relaxed_in": "r²SCAN", "starting_structure": "a calculated one from the Alexandria database"}, "values": {"filled_shells": {"Ag 4d": {"electrons_per_atom": 9.8, "centre_eV": -5.65, "lower_mark_eV": -6.7, "upper_mark_eV": -4.3}, "Ga 4s": {"electrons_per_atom": 1.2, "centre_eV": -6.77, "lower_mark_eV": -10.2, "upper_mark_eV": -2.0}, "Ga 4p": {"electrons_per_atom": 2.5, "centre_eV": -3.7, "lower_mark_eV": -8.3, "upper_mark_eV": -0.8}}, "states_at_the_fermi_level_per_eV_per_atom": 0.2, "mean_states_per_eV_per_atom_in_ranges_from_the_fermi_level": {"−1.5 to 0 eV": 0.3, "−0.3 to 0 eV": 0.2, "0 to 0.3 eV": 0.23, "0 to 1.5 eV": 0.3}, "shares_at_the_fermi_level_percent": {"Ga 4p": 61, "Ga 4s": 15, "Ag 4d": 4, "the rest": 20}, "states_at_the_fermi_level_per_eV_per_atom_of_its_element": {"Ag 4d": 0.04, "Ga 4s": 0.052, "Ga 4p": 0.22}}, "ground_state": {"method": "r²SCAN", "program": "our DFT code", "energy_above_hull_meV_per_atom": 21, "magnetic_order": "none"}, "notes_on_the_results": {"notes": ["Within 1.5 eV of the Fermi level the density of states, per eV and atom and averaged over about 0.1 eV, is highest (0.43) at the lower end of that range. Within 1.5 eV of the Fermi level it is lowest (0.20) at −0.10 eV."]}, "run_times": {"this_property": ["Our DFT code, r²SCAN single point with density of states (14 atoms, 9×9×9 k-mesh, 17×17×17 k-mesh for the density of states): 95 s on 16 vCPUs (AMD EPYC)."]}}